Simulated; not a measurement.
{"formula": "ZrOSCl6", "space_group": "P2_1/c", "property": "infrared spectrum", "method": {"name": "r²SCAN+rVV10, from the harmonic vibrations at Γ and the Born charges, with the response to a field in r²SCAN", "program": "dft", "known_error": "In our tests of r²SCAN on 200 measured infrared and Raman lines of 41 crystals, half of the frequencies were within 1.6% and nine in ten within 7%, soft ones worst, but no intensity was compared with a measurement."}, "notes": ["By symmetry, the optical modes are 27Ag + 27Bg, seen in Raman spectra alone; and 26Au + 25Bu, seen in infrared spectra alone.", "Only a few kinds of bond are examined in naming a mode's motion, so it may also stretch others.", "The lines are at their harmonic, transverse frequencies, and a negative one is imaginary. Stability away from Γ wasn't calculated. Intensities are areas, averaged over directions and for a mole of the formula as it's written. A relative one has the largest as 100, and is null where symmetry forbids the line. Brackets give the direction of the field that is absorbed. Only the main shares of the kinetic energy are given.", "The remaining notes are on the crystal's structure and ground state.", "A real form can lie above another if it is made at high pressure or temperature. DFT can also misrank two forms, as r²SCAN puts rutile above anatase, and hcp Co above bcc.", "Another structure of this formula may hold other molecules, as an isomer does, and then isn't a form of the same compound.", "In a crystal of molecules, the gap in r²SCAN+rVV10 was typically 35 to 45% narrower than by G₀W₀ in our tests."], "caution": "Some of these results are doubtful; see the notes after them.", "values": {"infrared_active_lines": 51, "strongest_line_cm-1": 1137, "its_intensity_km_per_mol": 630, "total_intensity_km_per_mol": 2876, "highest_polar_longitudinal_frequency_cm-1": 1157, "lines": [{"frequency_cm-1": -9, "symmetry": "Au (∥ b)", "relative_intensity": 0, "raman_active": false, "kinetic_energy": "Cl 60%, Zr 26%"}, {"frequency_cm-1": 10, "symmetry": "Au (∥ b)", "relative_intensity": 0, "raman_active": false, "kinetic_energy": "Cl 62%, Zr 25%"}, {"frequency_cm-1": 25, "symmetry": "Bu (⊥ b)", "relative_intensity": 0, "raman_active": false, "kinetic_energy": "Cl 60%, Zr 32%"}, {"frequency_cm-1": 32, "symmetry": "Ag", "relative_intensity": null, "raman_active": true, "kinetic_energy": "Cl 67%"}, {"frequency_cm-1": 32, "symmetry": "Bg", "relative_intensity": null, "raman_active": true, "kinetic_energy": "Cl 69%"}, {"frequency_cm-1": 36, "symmetry": "Ag", "relative_intensity": null, "raman_active": true, "kinetic_energy": "Cl 79%"}, {"frequency_cm-1": 38, "symmetry": "Bu (⊥ b)", "relative_intensity": 0, "raman_active": false, "kinetic_energy": "Cl 92%"}, {"frequency_cm-1": 39, "symmetry": "Bg", "relative_intensity": null, "raman_active": true, "kinetic_energy": "Cl 72%, Zr 18%"}, {"frequency_cm-1": 40, "symmetry": "Au (∥ b)", "relative_intensity": 0, "raman_active": false, "kinetic_energy": "Cl 91%"}, {"frequency_cm-1": 42, "symmetry": "Bg", "relative_intensity": null, "raman_active": true, "kinetic_energy": "Cl 87%"}, {"frequency_cm-1": 46, "symmetry": "Ag", "relative_intensity": null, "raman_active": true, "kinetic_energy": "Cl 77%"}, {"frequency_cm-1": 54, "symmetry": "Bg", "relative_intensity": null, "raman_active": true, "kinetic_energy": "Cl 66%, Zr 16%"}, {"frequency_cm-1": 61, "symmetry": "Au (∥ b)", "relative_intensity": 0, "raman_active": false, "kinetic_energy": "Cl 92%"}, {"frequency_cm-1": 62, "symmetry": "Bu (⊥ b)", "relative_intensity": 0, "raman_active": false, "kinetic_energy": "Cl 94%"}, {"frequency_cm-1": 63, "symmetry": "Ag", "relative_intensity": null, "raman_active": true, "kinetic_energy": "Cl 73%, Zr 18%"}, {"frequency_cm-1": 64, "symmetry": "Ag", "relative_intensity": null, "raman_active": true, "kinetic_energy": "Cl 87%"}, {"frequency_cm-1": 66, "symmetry": "Au (∥ b)", "relative_intensity": 0, "raman_active": false, "kinetic_energy": "Cl 83%"}, {"frequency_cm-1": 66, "symmetry": "Bg", "relative_intensity": null, "raman_active": true, "kinetic_energy": "Cl 85%"}, {"frequency_cm-1": 72, "symmetry": "Bu (⊥ b)", "relative_intensity": 0, "raman_active": false, "kinetic_energy": "Cl 88%"}, {"frequency_cm-1": 74, "symmetry": "Bg", "relative_intensity": null, "raman_active": true, "kinetic_energy": "Cl 79%, Zr 17%"}, {"frequency_cm-1": 76, "symmetry": "Ag", "relative_intensity": null, "raman_active": true, "kinetic_energy": "Cl 82%"}, {"frequency_cm-1": 79, "symmetry": "Ag", "relative_intensity": null, "raman_active": true, "kinetic_energy": "Cl 85%"}, {"frequency_cm-1": 79, "symmetry": "Au (∥ b)", "relative_intensity": 0, "raman_active": false, "kinetic_energy": "Cl 86%"}, {"frequency_cm-1": 80, "symmetry": "Bu (⊥ b)", "relative_intensity": 0, "raman_active": false, "kinetic_energy": "Cl 86%"}, {"frequency_cm-1": 80, "symmetry": "Bu (⊥ b)", "relative_intensity": 0, "raman_active": false, "kinetic_energy": "Cl 85%"}, {"frequency_cm-1": 82, "symmetry": "Bg", "relative_intensity": null, "raman_active": true, "kinetic_energy": "Cl 86%"}, {"frequency_cm-1": 83, "symmetry": "Au (∥ b)", "relative_intensity": 0, "raman_active": false, "kinetic_energy": "Cl 86%"}, {"frequency_cm-1": 86, "symmetry": "Bg", "relative_intensity": null, "raman_active": true, "kinetic_energy": "Cl 82%"}, {"frequency_cm-1": 86, "symmetry": "Au (∥ b)", "relative_intensity": 0, "raman_active": false, "kinetic_energy": "Cl 81%"}, {"frequency_cm-1": 91, "symmetry": "Ag", "relative_intensity": null, "raman_active": true, "kinetic_energy": "Cl 76%"}, {"frequency_cm-1": 91, "symmetry": "Bu (⊥ b)", "relative_intensity": 0, "raman_active": false, "kinetic_energy": "Cl 79%"}, {"frequency_cm-1": 96, "symmetry": "Au (∥ b)", "relative_intensity": 0, "raman_active": false, "kinetic_energy": "Cl 89%"}, {"frequency_cm-1": 98, "symmetry": "Bg", "relative_intensity": null, "raman_active": true, "kinetic_energy": "Cl 88%"}, {"frequency_cm-1": 98, "symmetry": "Ag", "relative_intensity": null, "raman_active": true, "kinetic_energy": "Cl 85%"}, {"frequency_cm-1": 100, "symmetry": "Bu (⊥ b)", "relative_intensity": 0, "raman_active": false, "kinetic_energy": "Cl 81%"}, {"frequency_cm-1": 108, "symmetry": "Bg", "relative_intensity": null, "raman_active": true, "kinetic_energy": "Cl 91%"}, {"frequency_cm-1": 108, "symmetry": "Ag", "relative_intensity": null, "raman_active": true, "kinetic_energy": "Cl 92%"}, {"frequency_cm-1": 109, "symmetry": "Bu (⊥ b)", "relative_intensity": 0, "raman_active": false, "kinetic_energy": "Cl 73%"}, {"frequency_cm-1": 111, "symmetry": "Ag", "relative_intensity": null, "raman_active": true, "kinetic_energy": "Cl 68%, Zr 22%"}, {"frequency_cm-1": 112, "symmetry": "Au (∥ b)", "relative_intensity": 0, "raman_active": false, "kinetic_energy": "Cl 67%"}, {"frequency_cm-1": 112, "symmetry": "Bg", "relative_intensity": null, "raman_active": true, "kinetic_energy": "Cl 68%, Zr 22%"}, {"frequency_cm-1": 119, "symmetry": "Bg", "relative_intensity": null, "raman_active": true, "kinetic_energy": "Cl 70%, Zr 20%"}, {"frequency_cm-1": 120, "symmetry": "Ag", "relative_intensity": null, "raman_active": true, "kinetic_energy": "Cl 73%, Zr 18%"}, {"frequency_cm-1": 125, "symmetry": "Au (∥ b)", "relative_intensity": 1, "raman_active": false, "kinetic_energy": "Cl 92%"}, {"frequency_cm-1": 126, "symmetry": "Bu (⊥ b)", "relative_intensity": 1, "raman_active": false, "kinetic_energy": "Cl 94%"}, {"frequency_cm-1": 131, "symmetry": "Bg", "relative_intensity": null, "raman_active": true, "kinetic_energy": "Cl 73%, Zr 25%"}, {"frequency_cm-1": 131, "symmetry": "Au (∥ b)", "relative_intensity": 1, "raman_active": false, "kinetic_energy": "Cl 84%"}, {"frequency_cm-1": 132, "symmetry": "Ag", "relative_intensity": null, "raman_active": true, "kinetic_energy": "Cl 73%, Zr 25%"}, {"frequency_cm-1": 133, "symmetry": "Bu (⊥ b)", "relative_intensity": 2, "raman_active": false, "kinetic_energy": "Cl 83%"}, {"frequency_cm-1": 134, "symmetry": "Au (∥ b)", "relative_intensity": 0, "raman_active": false, "kinetic_energy": "Cl 73%, Zr 24%"}, {"frequency_cm-1": 135, "symmetry": "Bu (⊥ b)", "relative_intensity": 10, "raman_active": false, "kinetic_energy": "Cl 74%, Zr 23%"}, {"frequency_cm-1": 148, "symmetry": "Ag", "relative_intensity": null, "raman_active": true, "kinetic_energy": "Cl 88%"}, {"frequency_cm-1": 148, "symmetry": "Bg", "relative_intensity": null, "raman_active": true, "kinetic_energy": "Cl 87%"}, {"frequency_cm-1": 151, "symmetry": "Au (∥ b)", "relative_intensity": 2, "raman_active": false, "kinetic_energy": "Cl 93%"}, {"frequency_cm-1": 153, "symmetry": "Ag", "relative_intensity": null, "raman_active": true, "kinetic_energy": "Cl 74%, Zr 22%"}, {"frequency_cm-1": 153, "symmetry": "Bg", "relative_intensity": null, "raman_active": true, "kinetic_energy": "Cl 74%, Zr 21%"}, {"frequency_cm-1": 155, "symmetry": "Bu (⊥ b)", "relative_intensity": 0, "raman_active": false, "kinetic_energy": "Cl 92%"}, {"frequency_cm-1": 202, "symmetry": "Au (∥ b)", "relative_intensity": 2, "raman_active": false, "kinetic_energy": "Cl 54%, O 30%"}, {"frequency_cm-1": 202, "symmetry": "Bu (⊥ b)", "relative_intensity": 0, "raman_active": false, "kinetic_energy": "Cl 62%, O 24%"}, {"frequency_cm-1": 203, "symmetry": "Ag", "relative_intensity": null, "raman_active": true, "kinetic_energy": "Cl 65%, O 20%"}, {"frequency_cm-1": 204, "symmetry": "Bg", "relative_intensity": null, "raman_active": true, "kinetic_energy": "Cl 63%, O 21%"}, {"frequency_cm-1": 220, "symmetry": "Au (∥ b)", "relative_intensity": 5, "raman_active": false, "kinetic_energy": "Cl 53%, O 23%, S 21%"}, {"frequency_cm-1": 224, "symmetry": "Bg", "relative_intensity": null, "raman_active": true, "kinetic_energy": "Cl 92%"}, {"frequency_cm-1": 224, "symmetry": "Ag", "relative_intensity": null, "raman_active": true, "kinetic_energy": "Cl 96%"}, {"frequency_cm-1": 225, "symmetry": "Bu (⊥ b)", "relative_intensity": 3, "raman_active": false, "kinetic_energy": "Cl 41%, O 30%, S 25%"}, {"frequency_cm-1": 226, "symmetry": "Bg", "relative_intensity": null, "raman_active": true, "kinetic_energy": "Cl 40%, O 30%, S 23%"}, {"frequency_cm-1": 226, "symmetry": "Ag", "relative_intensity": null, "raman_active": true, "kinetic_energy": "Cl 34%, O 33%, S 25%"}, {"frequency_cm-1": 233, "symmetry": "Au (∥ b)", "relative_intensity": 0, "raman_active": false, "kinetic_energy": "Cl 88%"}, {"frequency_cm-1": 233, "symmetry": "Bu (⊥ b)", "relative_intensity": 5, "raman_active": false, "kinetic_energy": "Cl 86%"}, {"frequency_cm-1": 270, "symmetry": "Au (∥ b)", "relative_intensity": 10, "raman_active": false, "kinetic_energy": "Cl 64%, Zr 27%"}, {"frequency_cm-1": 277, "symmetry": "Bu (⊥ b)", "relative_intensity": 25, "raman_active": false, "kinetic_energy": "Cl 72%, Zr 23%"}, {"frequency_cm-1": 279, "symmetry": "Bg", "relative_intensity": null, "raman_active": true, "kinetic_energy": "Cl 83%"}, {"frequency_cm-1": 279, "symmetry": "Ag", "relative_intensity": null, "raman_active": true, "kinetic_energy": "Cl 82%"}, {"frequency_cm-1": 306, "symmetry": "Ag", "relative_intensity": null, "raman_active": true, "kinetic_energy": "O 64%, Cl 35%"}, {"frequency_cm-1": 306, "symmetry": "Bu (⊥ b)", "relative_intensity": 0, "raman_active": false, "kinetic_energy": "O 65%, Cl 35%"}, {"frequency_cm-1": 307, "symmetry": "Au (∥ b)", "relative_intensity": 0, "raman_active": false, "kinetic_energy": "O 64%, Cl 35%"}, {"frequency_cm-1": 307, "symmetry": "Bg", "relative_intensity": null, "raman_active": true, "kinetic_energy": "O 64%, Cl 36%"}, {"frequency_cm-1": 344, "symmetry": "Ag", "relative_intensity": null, "raman_active": true, "kinetic_energy": "Cl 71%, Zr 25%"}, {"frequency_cm-1": 344, "symmetry": "Bg", "relative_intensity": null, "raman_active": true, "kinetic_energy": "Cl 71%, Zr 24%"}, {"frequency_cm-1": 350, "symmetry": "Au (∥ b)", "relative_intensity": 3, "raman_active": false, "kinetic_energy": "Cl 68%"}, {"frequency_cm-1": 351, "symmetry": "Bu (⊥ b)", "relative_intensity": 37, "raman_active": false, "kinetic_energy": "Cl 68%"}, {"frequency_cm-1": 355, "symmetry": "Au (∥ b)", "relative_intensity": 21, "raman_active": false, "kinetic_energy": "Cl 64%, Zr 29%"}, {"frequency_cm-1": 358, "symmetry": "Bg", "relative_intensity": null, "raman_active": true, "kinetic_energy": "Cl 53%, O 22%, S 18%"}, {"frequency_cm-1": 358, "symmetry": "Ag", "relative_intensity": null, "raman_active": true, "kinetic_energy": "Cl 54%, O 21%, S 17%"}, {"frequency_cm-1": 359, "symmetry": "Bu (⊥ b)", "relative_intensity": 45, "raman_active": false, "kinetic_energy": "Cl 70%, Zr 29%"}, {"frequency_cm-1": 361, "symmetry": "Au (∥ b)", "relative_intensity": 8, "raman_active": false, "kinetic_energy": "Cl 76%, Zr 22%"}, {"frequency_cm-1": 369, "symmetry": "Bu (⊥ b)", "relative_intensity": 3, "raman_active": false, "kinetic_energy": "Cl 46%, O 29%, S 15%"}, {"frequency_cm-1": 370, "symmetry": "Bg", "relative_intensity": null, "raman_active": true, "kinetic_energy": "Cl 58%, Zr 31%"}, {"frequency_cm-1": 370, "symmetry": "Ag", "relative_intensity": null, "raman_active": true, "kinetic_energy": "Cl 57%, Zr 30%"}, {"frequency_cm-1": 370, "symmetry": "Au (∥ b)", "relative_intensity": 1, "raman_active": false, "kinetic_energy": "Cl 42%, O 26%, S 17%"}, {"frequency_cm-1": 375, "symmetry": "Bu (⊥ b)", "relative_intensity": 15, "raman_active": false, "kinetic_energy": "Cl 59%, Zr 33%"}, {"frequency_cm-1": 376, "symmetry": "Bg", "relative_intensity": null, "raman_active": true, "kinetic_energy": "Cl 67%, Zr 18%"}, {"frequency_cm-1": 376, "symmetry": "Ag", "relative_intensity": null, "raman_active": true, "kinetic_energy": "Cl 66%, Zr 17%"}, {"frequency_cm-1": 440, "symmetry": "Ag", "relative_intensity": null, "raman_active": true, "kinetic_energy": "S 62%, Cl 28%", "motion": "stretches S–Cl"}, {"frequency_cm-1": 441, "symmetry": "Bu (⊥ b)", "relative_intensity": 45, "raman_active": false, "kinetic_energy": "S 62%, Cl 28%", "motion": "stretches S–Cl"}, {"frequency_cm-1": 447, "symmetry": "Au (∥ b)", "relative_intensity": 17, "raman_active": false, "kinetic_energy": "S 64%, Cl 27%", "motion": "stretches S–Cl"}, {"frequency_cm-1": 454, "symmetry": "Bg", "relative_intensity": null, "raman_active": true, "kinetic_energy": "S 64%, Cl 28%", "motion": "stretches S–Cl"}, {"frequency_cm-1": 478, "symmetry": "Au (∥ b)", "relative_intensity": 17, "raman_active": false, "kinetic_energy": "S 61%, Cl 30%", "motion": "stretches S–Cl"}, {"frequency_cm-1": 490, "symmetry": "Bu (⊥ b)", "relative_intensity": 6, "raman_active": false, "kinetic_energy": "S 61%, Cl 31%", "motion": "stretches S–Cl"}, {"frequency_cm-1": 490, "symmetry": "Ag", "relative_intensity": null, "raman_active": true, "kinetic_energy": "S 61%, Cl 31%", "motion": "stretches S–Cl"}, {"frequency_cm-1": 491, "symmetry": "Bg", "relative_intensity": null, "raman_active": true, "kinetic_energy": "S 61%, Cl 31%", "motion": "stretches S–Cl"}, {"frequency_cm-1": 1123, "symmetry": "Au (∥ b)", "relative_intensity": 66, "raman_active": false, "kinetic_energy": "O 67%, S 32%", "motion": "stretches S–O"}, {"frequency_cm-1": 1136, "symmetry": "Bg", "relative_intensity": null, "raman_active": true, "kinetic_energy": "O 68%, S 32%", "motion": "stretches S–O"}, {"frequency_cm-1": 1137, "symmetry": "Ag", "relative_intensity": null, "raman_active": true, "kinetic_energy": "O 68%, S 32%", "motion": "stretches S–O"}, {"frequency_cm-1": 1137, "symmetry": "Bu (⊥ b)", "relative_intensity": 100, "raman_active": false, "kinetic_energy": "O 68%, S 32%", "motion": "stretches S–O"}]}, "structure": {"cell": {"a": 7.037, "b": 23.563, "c": 6.645, "beta": 115.11}, "sites": [["Zr", "4e", 0.1588, 0.0703, 0.0027], ["O", "4e", 0.1727, 0.5952, 0.7372], ["S", "4e", 0.3394, 0.6297, 0.9042], ["Cl", "4e", 0.0396, 0.5243, 0.2874], ["Cl", "4e", 0.1769, 0.1575, 0.1892], ["Cl", "4e", 0.2236, 0.6561, 0.1254], ["Cl", "4e", 0.2752, 0.1033, 0.7386], ["Cl", "4e", 0.3314, 0.7067, 0.753], ["Cl", "4e", 0.477, 0.0299, 0.256]], "relaxed_in": "r²SCAN+rVV10", "starting_structure": "a measured one from the Crystallography Open Database"}, "ground_state": {"method": "r²SCAN+rVV10", "program": "dft", "energy_above_hull_meV_per_atom": 14, "magnetic_order": "none"}, "notes_on_the_results": {"notes": ["The Born charges, as means over directions and each element's atoms, are 4.22 for Zr, −1.60 for O, 2.81 for S and −0.90 for Cl. A line's dipole needn't follow from the mean Born charges, since their principal values run from −3.61 to −0.55 for O, from 2.04 to 3.34 for S and from −2.27 to −0.07 for Cl.", "The lowest vibration at Γ, at 9i cm⁻¹, is too near zero to tell whether the crystal would distort.", "The remaining notes are on the crystal's structure and ground state.", "The crystal's relaxation moved far from the starting structure.", "Its cell's b ends 9% longer than in the measured structure from which it began, which is beyond the usual error.", "The crystal lies 14 meV per atom above another structure of this formula, one from the Materials Project in space group P2_1/c too but with its atoms arranged differently."]}, "run_times": {"this_property": ["r²SCAN+rVV10 finite-difference Γ-point phonons with their ground state (36 atoms, 12 k-points): 7.8 min on 16 vCPUs (Intel Xeon).", "r²SCAN DFPT permittivity and Born charges with their ground state (36 atoms, 12 k-points, further k-points of its own for the field's response): 47 s on 16 vCPUs (Intel Xeon).", "Together these used 2.3 vCPU-hours."]}}